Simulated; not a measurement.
{"formula": "La2Ni4GaSn3", "space_group": "P-4m2", "property": "relaxed structure and formation energy", "method": {"name": "r²SCAN", "program": "dft", "known_error": "On alloys and other crystals with few anions or none in our tests, it missed measured formation enthalpies by 0.05 eV per atom and volumes by 1.5% on average. Its competing phases and elements may have used any of our builds. Put on one zero, their energies agreed within 0.13 meV per atom in nine of ten, but about one magnetic run in fifty ended in another state."}, "notes": ["A learned potential took the relaxation's first steps, and DFT finished it. No distortion of lower symmetry was looked for, except any that an order of spins or orbitals brings, so the crystal may be unstable against one.", "The values with spin–orbit coupling rest on a further run, with no atom moved. All the others leave it out.", "The hull is built from a list of measured and predicted phases of these elements, in the same method. Most of those were relaxed by a learned potential and then loosely by DFT, which in a few left the potential's cell as it was.", "In our tests the cohesive energies of 22 transition metals missed by 0.4 eV per atom on average, and a compound carries its elements' errors in proportion.", "The states at the Fermi level are averaged over about 0.1 eV.", "A label such as Ni1 counts that element's sites, in the structure's order.", "Our list of phases has no other structure of this formula, so none was compared.", "r²SCAN puts grey tin, the reference for Sn, about 0.1 eV per atom too far below white tin, the metal (against the real difference in Mehl et al., arXiv:2010.07168). So a metal's formation energy can be about 0.1 eV too high for each Sn atom, as our fit to measured intermetallics also finds, with a wide scatter. That changes its energy above the hull only where elemental Sn is a competing phase."], "values": {"formation_energy_eV_per_atom": -0.569, "energy_above_hull_meV_per_atom": 16, "cohesive_energy_eV_per_atom": 4.48, "band_gap_eV": 0.0, "states_at_fermi_level_per_eV_per_atom": 0.7, "unenhanced_sommerfeld_coefficient_mJ_per_K2_per_mol_of_atoms": 1.65, "density_g_per_cm3": 7.93, "volume_Å3_per_atom": 19.64, "magnetic_order": "none", "formation_energy_with_spin_orbit_eV_per_atom": -0.57, "band_gap_with_spin_orbit_eV": 0.0, "states_at_fermi_level_with_spin_orbit_per_eV_per_atom": 0.7, "dimensions_of_bonding": 3, "is_polar": false, "nearest_neighbours_Å": {"Ni–Ga": 2.53, "Ni–Sn": 2.53, "La–Ni": 3.34}, "neighbours": {"La": "8 Ni (4 at 3.34 and 4 at 3.38 Å), 6 Sn (4 at 3.35 and 2 at 3.37 Å) and 2 Ga at 3.37 Å [1 more Sn at 3.80 Å]", "Ni1 and Ni2": "4 Sn at 2.55 Å, 4 Ni at 3.11 Å and 4 La at 3.34 Å", "Ni3": "2 Ga at 2.53 Å, 3 Sn (2 at 2.53 and 1 at 2.54 Å) and 4 La at 3.38 Å", "Ga": "4 Ni at 2.53 Å, 4 Sn at 3.11 Å and 4 La at 3.37 Å [distorted cuboctahedron]", "Sn1": "4 Ni at 2.53 Å, 4 Ga at 3.11 Å and 4 La at 3.37 Å", "Sn2": "5 Ni (1 at 2.54 and 4 at 2.55 Å) and 4 La at 3.35 Å [1 more La at 3.80 Å]"}, "lowest_mixture_of_other_formulas": [{"formula": "LaNiSn2", "space_group": "Cmcm", "share_of_atoms": 0.6, "formation_energy_eV_per_atom": -0.698, "structure_is_from": "the Materials Project"}, {"formula": "LaNi4Ga", "space_group": "Cmmm", "share_of_atoms": 0.263, "formation_energy_eV_per_atom": -0.408, "structure_is_by_analogy": true}, {"formula": "Ni5Ga3", "space_group": "Cmmm", "share_of_atoms": 0.1, "formation_energy_eV_per_atom": -0.359, "structure_is_from": "the Materials Project"}, {"formula": "LaNi2Ga3", "space_group": "Cmcm", "share_of_atoms": 0.037, "formation_energy_eV_per_atom": -0.612, "structure_is_by_analogy": true}], "energy_above_that_mixture_meV_per_atom": 16}, "structure": {"cell": {"a": 4.403, "c": 10.129}, "sites": [["La", "2g", 0, 0.5, 0.2484], ["Ni", "1a", 0, 0, 0], ["Ni", "1b", 0.5, 0.5, 0], ["Ni", "2g", 0, 0.5, 0.6227], ["Ga", "1c", 0.5, 0.5, 0.5], ["Sn", "1d", 0, 0, 0.5], ["Sn", "2g", 0, 0.5, 0.8735]], "relaxed_in": "r²SCAN", "before_relaxation": {"source": "a calculated one from the Alexandria database", "space_group": "P-4m2", "cell": {"a": 4.425, "c": 10.218}, "sites": [["La", "2g", 0, 0.5, 0.2483], ["Ni", "1a", 0, 0, 0], ["Ni", "1b", 0.5, 0.5, 0], ["Ni", "2g", 0, 0.5, 0.6241], ["Ga", "1c", 0.5, 0.5, 0.5], ["Sn", "1d", 0, 0, 0.5], ["Sn", "2g", 0, 0.5, 0.8731]]}}, "notes_on_the_results": {"notes": ["The formation energy is relative to double hcp La, ferromagnetic fcc Ni, α-Ga and grey Sn.", "No lower state came from starting with parallel or opposed spins."]}, "run_times": {"relaxation_and_ground_state": ["The learned potential PET-OMat, first guess at the structure, which DFT may not use (10 atoms): 18 s on 4 vCPUs (AMD EPYC).", "r²SCAN single point, 9 runs (10 atoms): from 15 s (256 k-points, light settings) to 34 s (192 k-points, spin-polarised, light settings) on 4 vCPUs (AMD EPYC), summing to 3.3 min.", "r²SCAN single point, 3 runs (20 atoms, spin-polarised, light settings): from 27 s (98 k-points) to 51 s (128 k-points) on 16 vCPUs (AMD EPYC), summing to 1.9 min.", "r²SCAN relaxation (10 atoms, 196 k-points, 5 steps): 37 s on 4 vCPUs (AMD EPYC).", "r²SCAN single point with band energies (10 atoms, 256 k-points, bands at 115 k-points): 18 s on 16 vCPUs (AMD EPYC).", "r²SCAN single point with density of states (10 atoms, 147 k-points, 1,176-point k-mesh for the density of states): 13 s on 16 vCPUs (AMD EPYC).", "r²SCAN+SOC single point with density of states (10 atoms, 147 k-points, 1,176-point k-mesh for the density of states): 45 s on 16 vCPUs (AMD EPYC).", "Together these used 67 vCPU-minutes."]}}